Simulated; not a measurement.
{"formula": "BaRhPuO6", "space_group": "P-31c", "property": "refractive index and optical absorption", "method": {"name": "r²SCAN by independent particles, moved to HSE06's gap, without excitons, local fields, phonons or spin–orbit coupling", "program": "dft", "known_error": "We have no test on magnets, and in our tests on 54 other crystals with direct gaps over 1.2 eV, it missed the refractive index measured below the gap by 3% on average."}, "notes": ["Spin–orbit coupling, which is left out, splits a partly filled f shell, and may change the gap and this spectrum markedly.", "The onsets share the error of HSE06's gap. We have no test on such magnets, and in our tests on four magnetic dioxides of actinides HSE06 missed the measured gap by 0.3 eV on average.", "The remaining notes are on the crystal's structure and ground state.", "A partly filled 5f shell has several states in r²SCAN, and a calculation can end in one that is up to 0.1 eV per atom above the lowest, with another gap and another ranking of the magnetic orders.", "r²SCAN puts the filled 5f levels of plutonium too high and the empty ones too low, so the real gap may be much wider than r²SCAN's, as it was by 1.5 to 2 eV in our tests of three dioxides.", "With spin–orbit coupling a gap in r²SCAN is usually too narrow, so it needn't be nearer the real one than the gap without.", "r²SCAN can choose the wrong magnetic order, or give one to a crystal that really has none."], "caution": "Some of these results are doubtful; see the notes after them.", "values": {"refractive_index_at_long_wavelengths": 2.5, "electronic_permittivity": 6.24, "refractive_index_at_589_nm": 2.58, "refractive_index_at_589_nm_by_polarisation": {"across c": 2.73, "along c": 2.31}, "birefringence_at_long_wavelengths": 0.494, "birefringence_at_589_nm": 0.423, "abbe_number": null, "onset_of_direct_absorption_at_1_per_μm_eV": 1.86, "onset_above_band_gap_eV": 0.1, "onset_of_direct_absorption_at_10_per_μm_eV": 1.89, "direct_absorption_at_589_nm_per_μm": 16, "efficiency_of_an_ideal_solar_cell_0.5_μm_thick_by_direct_absorption_percent": 24.2}, "structure": {"cell": {"a": 5.244, "c": 12.004}, "sites": [["Ba", "2b", 0, 0, 0], ["Rh", "2c", "1/3", "2/3", 0.25], ["Pu", "2d", "2/3", "1/3", 0.25], ["O", "12i", 0.0011, 0.3633, 0.1554]], "relaxed_in": "r²SCAN", "starting_structure": "a calculated one from the Alexandria database"}, "ground_state": {"method": "r²SCAN", "program": "dft", "energy_above_hull_meV_per_atom": 99, "magnetic_order": "antiferromagnetic", "kind_of_order_is_decided_in_this_method": false}, "notes_on_the_results": {"notes": ["Every transition is moved up by 1.00 eV, which makes the least direct gap 1.86 eV, as in HSE06. The band gap in HSE06 is 1.76 eV, and without phonons nothing is absorbed between the two.", "The transition across r²SCAN's least direct gap, at Γ, is forbidden or nearly so: its Kane energy 2|p|²/m is under 0.01 eV. The first transition at that point whose mean Kane energy is 1 eV or more lies 1.39 eV higher. But absorption is strong just above that gap, so the transition across the least direct gap doesn't describe the edge.", "The polarisations' onsets lie close together: their spread, from where one reaches 1 per μm to where all do, is 0.01 eV.", "Up to 9 eV, the mean ε₂, smoothed by 0.1 eV, has 7 peaks, of which the lowest in energy and the most prominent are 4.5 at 2.0 eV, 4.6 at 4.2 eV, 7.2 at 6.5 eV and 5.8 at 7.4 eV.", "Light of 589 nm lies above the direct gap, so the index there is the real part of a complex one, which we haven't tested and which can change fast with the wavelength. The mean index doesn't rise from 656 nm to 486, where it is 3.80 and 2.46, so it has no Abbe number.", "Sunlight (AM1.5G) offers 20.6 mA/cm² above the band gap of 1.76 eV, of which a film 500 nm thick on a mirror, with no reflection at its front, absorbs 18.0 by direct transitions. With only the radiative loss of a perfect absorber with that gap, a film's efficiency would be 24.2%. That is as uncertain as the absorption near the edge.", "The shift exceeds the gap that it corrects, so the strength of the absorption near the edge is uncertain. Where that absorption is strong, the index is uncertain too, even at long wavelengths. In a magnet one shift for all transitions is crude, and those within an ion's own shell, which colour many such crystals, are missing. With Pu, spin–orbit coupling could lower the edge by anything from almost nothing to about 1.2 eV, and no value from this spectrum is corrected for that. If p, d or f levels of Pu form a band edge, spin–orbit coupling mixes them, which can brighten a weak or forbidden transition, though not one that parity forbids. r²SCAN misplaces the f levels of Pu, so the transitions from or to them are unreliable.", "The remaining notes are on the crystal's structure and ground state.", "The ground state's moments on plutonium are the spins alone, without the orbital moments that spin–orbit coupling brings. The real moments on plutonium, and their order, may be quite different, or they may vanish.", "The magnetic order is undecided, since the lowest states are too close to rank with confidence."]}, "run_times": {"this_property": ["HSE06 single point, 2 runs (18 atoms, 32 k-points, spin-polarised): 5.2 to 6.0 min each on 16 vCPUs (Intel Xeon).", "PBEsol+U single point, 7 runs (18 atoms, 12 k-points, spin-polarised): 24 s to 5.8 min each on 4 vCPUs (Intel Xeon), summing to 26 min.", "PBEsol+U search for the lowest filling of the orbitals (18 atoms, 12 k-points, spin-polarised, light settings): 52 s on 4 vCPUs (Intel Xeon).", "r²SCAN single point with independent-particle optics, 2 runs (18 atoms, 147 k-points, spin-polarised): 2.3 min (1 k-point for the optics, 69 empty bands) and 9.9 min (103 empty bands, k·p interpolation between the k-points) on 16 vCPUs (Intel Xeon).", "Together these used 8.0 vCPU-hours."]}}